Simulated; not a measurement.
{"formula": "Ni3(P2O7)2", "space_group": "P1", "property": "electric field gradients and quadrupole couplings", "method": {"name": "r²SCAN+U (U = 2.4 eV on Ni)", "program": "our DFT code", "known_error": "In our tests on 74 crystals, none a known magnet or with a U, 83 quadrupole couplings lay typically 10% from the measured ones, but small ones can be far off, and in four salts with nearly degenerate d orbitals Fe's Mössbauer splittings were mostly 1.6 to 3 times too large."}, "notes": ["The gradients are for atoms at rest. Vzz is the tensor's principal value of largest size. A coupling is the size of eQVzz/h, for the isotope's tabulated quadrupole moment Q (Stone, IAEA, INDC(NDS)-0833, 2021). A site's number counts its element's sites in the structure's order.", "The gradients are those of the magnetic state, whose order, uneven filling of the orbitals or slight distortion can give a site a gradient or an asymmetry that the structure's symmetry forbids. Where it makes a site's atoms differ, the largest is given. An NQR line leaves out the hyperfine field of that order, which would split it.", "The remaining notes are on the crystal's structure and ground state.", "In our tests on oxides, the gap in r²SCAN with a U missed measured ones by 0.5 eV on average, and was about as often too wide as too narrow.", "r²SCAN+U can choose the wrong magnetic order, or give one to a crystal that really has none."], "caution": "Some of these results are doubtful; see the notes after them.", "structure": {"cell": {"a": 6.26, "b": 8.328, "c": 9.761, "alpha": 108.77, "beta": 92.19, "gamma": 91.98}, "sites": [["Ni", "1a", 0, 0, 0], ["Ni", "1a", 0.0432, 0.9756, 0.424], ["Ni", "1a", 0.3591, 0.3753, 0.5539], ["Ni", "1a", 0.657, 0.784, 0.6916], ["Ni", "1a", 0.7044, 0.7516, 0.1156], ["Ni", "1a", 0.8491, 0.3741, 0.0567], ["P", "1a", 0.0728, 0.32, 0.336], ["P", "1a", 0.168, 0.7005, 0.7589], ["P", "1a", 0.1909, 0.6715, 0.058], ["P", "1a", 0.512, 0.0739, 0.0563], ["P", "1a", 0.5276, 0.0531, 0.361], ["P", "1a", 0.6358, 0.4318, 0.7758], ["P", "1a", 0.8278, 0.6258, 0.3754], ["P", "1a", 0.8751, 0.1298, 0.7383], ["O", "1a", 0.008, 0.2303, 0.1775], ["O", "1a", 0.0217, 0.8069, 0.099], ["O", "1a", 0.0317, 0.7399, 0.4034], ["O", "1a", 0.0465, 0.0543, 0.6366], ["O", "1a", 0.0754, 0.21, 0.4352], ["O", "1a", 0.1133, 0.5004, 0.0648], ["O", "1a", 0.146, 0.5362, 0.6328], ["O", "1a", 0.2448, 0.648, 0.8928], ["O", "1a", 0.2924, 0.4152, 0.3737], ["O", "1a", 0.306, 0.0075, 0.966], ["O", "1a", 0.3465, 0.8023, 0.7151], ["O", "1a", 0.3502, 0.9545, 0.4021], ["O", "1a", 0.4007, 0.7284, 0.1401], ["O", "1a", 0.4195, 0.3311, 0.7315], ["O", "1a", 0.448, 0.0901, 0.2158], ["O", "1a", 0.5765, 0.2292, 0.4697], ["O", "1a", 0.5861, 0.2454, 0.0495], ["O", "1a", 0.6313, 0.5468, 0.6824], ["O", "1a", 0.657, 0.6976, 0.4772], ["O", "1a", 0.6696, 0.0217, 0.7087], ["O", "1a", 0.6849, 0.9409, 0.0153], ["O", "1a", 0.6926, 0.5165, 0.9364], ["O", "1a", 0.7327, 0.9551, 0.3234], ["O", "1a", 0.7507, 0.5741, 0.214], ["O", "1a", 0.8265, 0.3089, 0.721], ["O", "1a", 0.8903, 0.4499, 0.3927], ["O", "1a", 0.9542, 0.1768, 0.8992], ["O", "1a", 0.9659, 0.7969, 0.7952]], "relaxed_in": "r²SCAN+U (U = 2.4 eV on Ni)", "starting_structure": "a calculated one from the Alexandria database"}, "values": {"sites": {"Ni1": {"Vzz_1e21_V_per_m2": 4.22, "asymmetry": 0.92, "isotope": "61Ni", "quadrupole_coupling_size_MHz": 16.5, "highest_NQR_line_MHz": 9.36}, "Ni2": {"Vzz_1e21_V_per_m2": 3.45, "asymmetry": 0.76, "isotope": "61Ni", "quadrupole_coupling_size_MHz": 13.5, "highest_NQR_line_MHz": 7.38}, "Ni3": {"Vzz_1e21_V_per_m2": 4.0, "asymmetry": 0.69, "isotope": "61Ni", "quadrupole_coupling_size_MHz": 15.7, "highest_NQR_line_MHz": 8.45}, "Ni4": {"Vzz_1e21_V_per_m2": -9.33, "asymmetry": 0.38, "isotope": "61Ni", "quadrupole_coupling_size_MHz": 36.5, "highest_NQR_line_MHz": 18.7}, "Ni5": {"Vzz_1e21_V_per_m2": 5.07, "asymmetry": 0.7, "isotope": "61Ni", "quadrupole_coupling_size_MHz": 19.9, "highest_NQR_line_MHz": 10.7}, "Ni6": {"Vzz_1e21_V_per_m2": 2.51, "asymmetry": 0.71, "isotope": "61Ni", "quadrupole_coupling_size_MHz": 9.85, "highest_NQR_line_MHz": 5.32}, "P1": {"Vzz_1e21_V_per_m2": 4.23, "asymmetry": 0.85}, "P2": {"Vzz_1e21_V_per_m2": 4.23, "asymmetry": 0.83}, "P3": {"Vzz_1e21_V_per_m2": 6.35, "asymmetry": 0.42}, "P4": {"Vzz_1e21_V_per_m2": 5.03, "asymmetry": 0.45}, "P5": {"Vzz_1e21_V_per_m2": 6.27, "asymmetry": 0.28}, "P6": {"Vzz_1e21_V_per_m2": 4.24, "asymmetry": 0.65}, "P7": {"Vzz_1e21_V_per_m2": 5.39, "asymmetry": 0.58}, "P8": {"Vzz_1e21_V_per_m2": 5.32, "asymmetry": 0.44}, "O1": {"Vzz_1e21_V_per_m2": 8.86, "asymmetry": 0.7, "Vzz_axis": "towards a neighbouring P", "isotope": "17O", "quadrupole_coupling_size_MHz": 5.48, "highest_NQR_line_MHz": 1.52}, "O2": {"Vzz_1e21_V_per_m2": 8.01, "asymmetry": 0.78, "Vzz_axis": "towards a neighbouring P", "isotope": "17O", "quadrupole_coupling_size_MHz": 4.96, "highest_NQR_line_MHz": 1.36}, "O3": {"Vzz_1e21_V_per_m2": -8.89, "asymmetry": 0.91, "Vzz_axis": "at 86° to its shortest bond (to P)", "isotope": "17O", "quadrupole_coupling_size_MHz": 5.5, "highest_NQR_line_MHz": 1.48}, "O4": {"Vzz_1e21_V_per_m2": 8.26, "asymmetry": 0.96, "Vzz_axis": "at 26° to its shortest bond (to P)", "isotope": "17O", "quadrupole_coupling_size_MHz": 5.11, "highest_NQR_line_MHz": 1.36}, "O5": {"Vzz_1e21_V_per_m2": 8.81, "asymmetry": 0.91, "Vzz_axis": "at 12° to its shortest bond (to P)", "isotope": "17O", "quadrupole_coupling_size_MHz": 5.45, "highest_NQR_line_MHz": 1.46}, "O6": {"Vzz_1e21_V_per_m2": 10.3, "asymmetry": 0.77, "Vzz_axis": "at 25° to its shortest bond (to P)", "isotope": "17O", "quadrupole_coupling_size_MHz": 6.37, "highest_NQR_line_MHz": 1.75}, "O7": {"Vzz_1e21_V_per_m2": -8.34, "asymmetry": 0.87, "Vzz_axis": "at 73° to its shortest bond (to P)", "isotope": "17O", "quadrupole_coupling_size_MHz": 5.16, "highest_NQR_line_MHz": 1.39}, "O8": {"Vzz_1e21_V_per_m2": 13.9, "asymmetry": 0.22, "Vzz_axis": "at 19° to its shortest bond (to P)", "isotope": "17O", "quadrupole_coupling_size_MHz": 8.58, "highest_NQR_line_MHz": 2.55}, "O9": {"Vzz_1e21_V_per_m2": -11.3, "asymmetry": 0.75, "Vzz_axis": "at 89° to its shortest bond (to P)", "isotope": "17O", "quadrupole_coupling_size_MHz": 6.99, "highest_NQR_line_MHz": 1.93}, "O10": {"Vzz_1e21_V_per_m2": 8.15, "asymmetry": 0.86, "Vzz_axis": "at 14° to its shortest bond (to P)", "isotope": "17O", "quadrupole_coupling_size_MHz": 5.04, "highest_NQR_line_MHz": 1.37}, "O11": {"Vzz_1e21_V_per_m2": -11.7, "asymmetry": 0.38, "Vzz_axis": "at 82° to its shortest bond (to P)", "isotope": "17O", "quadrupole_coupling_size_MHz": 7.27, "highest_NQR_line_MHz": 2.13}, "O12": {"Vzz_1e21_V_per_m2": 9.51, "asymmetry": 0.61, "Vzz_axis": "at 21° to its shortest bond (to P)", "isotope": "17O", "quadrupole_coupling_size_MHz": 5.88, "highest_NQR_line_MHz": 1.66}, "O13": {"Vzz_1e21_V_per_m2": 9.01, "asymmetry": 0.44, "Vzz_axis": "at 12° to its shortest bond (to P)", "isotope": "17O", "quadrupole_coupling_size_MHz": 5.58, "highest_NQR_line_MHz": 1.62}, "O14": {"Vzz_1e21_V_per_m2": -11.8, "asymmetry": 0.73, "Vzz_axis": "at 88° to its shortest bond (to P)", "isotope": "17O", "quadrupole_coupling_size_MHz": 7.28, "highest_NQR_line_MHz": 2.01}, "O15": {"Vzz_1e21_V_per_m2": 14.1, "asymmetry": 0.32, "Vzz_axis": "at 18° to its shortest bond (to P)", "isotope": "17O", "quadrupole_coupling_size_MHz": 8.75, "highest_NQR_line_MHz": 2.58}, "O16": {"Vzz_1e21_V_per_m2": 10.3, "asymmetry": 0.92, "Vzz_axis": "at 35° to its shortest bond (to P)", "isotope": "17O", "quadrupole_coupling_size_MHz": 6.36, "highest_NQR_line_MHz": 1.7}, "O17": {"Vzz_1e21_V_per_m2": 10.2, "asymmetry": 0.58, "Vzz_axis": "at 21° to its shortest bond (to P)", "isotope": "17O", "quadrupole_coupling_size_MHz": 6.32, "highest_NQR_line_MHz": 1.79}, "O18": {"Vzz_1e21_V_per_m2": 8.27, "asymmetry": 0.85, "Vzz_axis": "towards a neighbouring P", "isotope": "17O", "quadrupole_coupling_size_MHz": 5.12, "highest_NQR_line_MHz": 1.39}, "O19": {"Vzz_1e21_V_per_m2": 8.4, "asymmetry": 0.58, "Vzz_axis": "at 17° to its shortest bond (to P)", "isotope": "17O", "quadrupole_coupling_size_MHz": 5.2, "highest_NQR_line_MHz": 1.47}, "O20": {"Vzz_1e21_V_per_m2": 7.25, "asymmetry": 0.49, "Vzz_axis": "at 19° to its shortest bond (to P)", "isotope": "17O", "quadrupole_coupling_size_MHz": 4.49, "highest_NQR_line_MHz": 1.29}, "O21": {"Vzz_1e21_V_per_m2": 7.97, "asymmetry": 0.71, "Vzz_axis": "towards a neighbouring P", "isotope": "17O", "quadrupole_coupling_size_MHz": 4.93, "highest_NQR_line_MHz": 1.37}, "O22": {"Vzz_1e21_V_per_m2": 8.7, "asymmetry": 0.74, "Vzz_axis": "towards a neighbouring P", "isotope": "17O", "quadrupole_coupling_size_MHz": 5.39, "highest_NQR_line_MHz": 1.49}, "O23": {"Vzz_1e21_V_per_m2": 8.77, "asymmetry": 0.91, "Vzz_axis": "towards a neighbouring P", "isotope": "17O", "quadrupole_coupling_size_MHz": 5.43, "highest_NQR_line_MHz": 1.46}, "O24": {"Vzz_1e21_V_per_m2": -9.13, "asymmetry": 0.76, "Vzz_axis": "at 82° to its shortest bond (to P)", "isotope": "17O", "quadrupole_coupling_size_MHz": 5.65, "highest_NQR_line_MHz": 1.55}, "O25": {"Vzz_1e21_V_per_m2": 13.1, "asymmetry": 0.55, "Vzz_axis": "at 24° to its shortest bond (to P)", "isotope": "17O", "quadrupole_coupling_size_MHz": 8.12, "highest_NQR_line_MHz": 2.31}, "O26": {"Vzz_1e21_V_per_m2": 13.6, "asymmetry": 0.48, "Vzz_axis": "at 22° to its shortest bond (to P)", "isotope": "17O", "quadrupole_coupling_size_MHz": 8.44, "highest_NQR_line_MHz": 2.43}, "O27": {"Vzz_1e21_V_per_m2": -8.59, "asymmetry": 0.84, "Vzz_axis": "at 80° to its shortest bond (to P)", "isotope": "17O", "quadrupole_coupling_size_MHz": 5.31, "highest_NQR_line_MHz": 1.44}, "O28": {"Vzz_1e21_V_per_m2": 8.69, "asymmetry": 0.92, "Vzz_axis": "towards a neighbouring P", "isotope": "17O", "quadrupole_coupling_size_MHz": 5.38, "highest_NQR_line_MHz": 1.44}}}, "ground_state": {"method": "r²SCAN+U", "program": "our DFT code", "energy_above_hull_meV_per_atom": 125, "magnetic_order": "antiferromagnetic"}, "notes_on_the_results": {"notes": ["By Löwdin's projections, O15's p orbital along the axis of Vzz holds 1.49 electrons, and the two across it 1.82 each on average; O26's p orbital along the axis of Vzz holds 1.48 electrons, and the two across it 1.80 each on average; O8's p orbital along the axis of Vzz holds 1.49 electrons, and the two across it 1.81 each on average. These counts move charge from anions to cations, so they compare only between sites with like neighbours, and to about 0.03 electron. In our tests such counts followed large changes of a gradient, but not always those of about 10%.", "The gradient at Ni1, Ni2, Ni3, Ni4, Ni5 and Ni6 is less sure than the known error says. In our repeats of gradients over 0.3 × 10²¹ V/m² that passed our other checks, our DFT code's and VASP's sizes differed by over a quarter at 17 of 48 sites of Ni and 12 of 44 of Ir, against 4% of all others.", "Where the asymmetry is near 1, Vzz's sign and axis say little.", "The remaining notes are on the crystal's structure and ground state.", "The crystal's relaxation began in space group P-1 with 42 atoms in the primitive cell, and didn't keep that symmetry.", "The electrons with a U may settle in several states, and this is the lowest that a search found in this cell."]}, "run_times": {"this_property": ["Our DFT code, r²SCAN+U single point with electric field gradients (84 atoms, 120 k-points, spin-polarised): 73 min on 32 vCPUs (Intel Xeon).", "Our DFT code, r²SCAN+U single point (84 atoms, 120 k-points, spin-polarised): 58 min on 32 vCPUs (Intel Xeon).", "Together these used 70 vCPU-hours."]}}